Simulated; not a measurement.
{"material": "amorphous SiO₂/largely crystalline HfO₂ with an oxide layer of 50% P and 50% Tc", "family": "dipole layers between amorphous silica and largely crystalline hafnia", "design": {"dopant": "P", "codopant": "Tc", "share": 50}, "added_cations_1e14_per_cm2": {"P": 3.63, "Tc": 3.63}, "method": "Learned potentials made this structure. NEP89 quenched the two films, and PET-MAD relaxed them, and then, with every mass set to 25 u, melted the middle of the stack at 5000 K, held it at 3200 K for 4.5 ps, cooled it to 1400 K in 9 ps and then to 100 K, and relaxed it. r²SCAN at 500 eV (PAW, Γ point, dipole correction) then relaxed it for up to 12 steps, towards 0.12 eV/Å. Atoms tagged 0 stayed where the potentials put them, and those tagged 2 moved as one body. The undoped stacks' and crystalline oxides' values were calculated beforehand in the DFT code, with the same PAW files. A threshold shift is the vacuum step of a blank, which is the same stack with a layer of HfO₂, less this stack's. In trials with P alone, no chain of bonds joined the silica to the hafnia in 3 of 16 cells. The shift of such a cell is that of two separate faces with the oxide between them, and not of a bonded gate stack. In trials with Tc alone, no chain of bonds joined the silica to the hafnia in 8 of 11 cells. The shift of such a cell is that of two separate faces with the oxide between them, and not of a bonded gate stack.", "check_against_measurements": "This method missed its check: for six elements, differences between mean shifts were 0.32 V off, where 0.25 was allowed and predicting no change gives 0.44. That supports a large change's direction, and not its size. The other quantities are unchecked. No measured shift was compared for P. No measured shift was compared for Tc.", "limits": "There is no silicon channel, gate metal or fixed charge, and the layer was put at the interface by hand. The potentials have no explicit long-range electrostatics. PET-MAD's energies favour large dipoles more than r²SCAN's do, so it probably exaggerates differences between layers. The slab's free faces can set its gap. The melt's height is fixed by an assumed volume for each oxide, which the added thickness mostly repeats.", "note": "This is one small glass. Its step scatters from glass to glass by 0.6 to 1.2 V, depending on the layer, so only the mean of many is a prediction. A state's shares are as the DFT code divides it among the atoms, and another division would give other shares.", "zero_of_the_shifts": "The blank only adds HfO₂ to HfO₂, which should shift nothing, yet its vacuum step lies 0.26 ± 0.05 V from that of the stack with no layer, for an unknown cause. So the zero of these shifts is unsure by about that much, and those from the blank were mostly more negative than the measured ones.", "r2SCAN": {"vacuum_step_hafnia_less_silica_eV": -2.942, "slab_gap_eV": 1.397, "highest_filled_state_shares": {"O": 0.96, "Si": 0.03, "Hf": 0.0, "Tc": 0.0, "P": 0.0}, "lowest_empty_state_shares": {"O": 0.48, "Si": 0.0, "Hf": 0.02, "Tc": 0.5, "P": 0.01}, "threshold_shift_V": 1.652, "largest_force_left_eV_per_angstrom": 0.78, "dopants": {"P": {"effective_coordination_number": 3.77, "oxygen_bond_angstrom": 1.534, "share_of_its_oxygens_on_Si": 0.0, "share_of_its_oxygens_on_Hf": 0.5}, "Tc": {"effective_coordination_number": 3.93, "oxygen_bond_angstrom": 1.724, "share_of_its_oxygens_on_Si": 0.0, "share_of_its_oxygens_on_Hf": 0.47}}, "Si_O_Si_bridges": 48, "oxygens_on_one_Si": 0, "O_O_bonds": 0}, "structure_from_the_learned_potentials": {"cell_angstrom": [10.5, 10.5, 32.0], "elements": "O Si O Si O O O Si Si Si Si O O O O O O O Si O O O O O O O O Si Si O O O Si Si Si Si O O O O O Si O Si Si O O Si O O O Si Si Si O O Si O O O O O O O O O O Si Si O O Si O O O Hf Hf O O O O Hf Hf O O Hf O O O Hf Hf O Hf O O O O O O Hf Hf Hf O Hf Hf O O O O O O O O O Hf Hf Hf O O O O Hf Hf O O O Hf O O Hf O Hf Hf O Hf O O O O Hf O O O O Tc O O O O O O O Tc O O O Tc O P O O O O O O O O O P O Tc O O P P O", "tags": "00011100100010000111001100100010110000110000111000011111110011111011111012211122112222122111112111222211121111111112222122222211112121212212222211111111111111111111111111111111", "positions_angstrom": [[5.39, 8.342, 6.078], [2.246, 3.444, 6.162], [2.34, 6.485, 8.146], [2.37, 8.984, 11.776], [9.04, 5.314, 10.88], [6.186, 9.32, 12.798], [1.194, 2.421, 5.444], [0.856, 8.887, 6.66], [7.704, 4.608, 10.311], [4.861, 2.137, 6.776], [2.404, 6.354, 6.517], [0.125, 1.775, 7.769], [9.769, 9.421, 10.518], [1.341, 10.381, 6.223], [5.27, 7.155, 8.394], [6.27, 3.005, 6.788], [5.158, 4.375, 8.637], [3.091, 3.827, 10.011], [1.721, 1.371, 11.44], [5.606, 6.753, 12.84], [3.773, 2.955, 5.869], [7.704, 4.504, 8.672], [8.756, 9.978, 12.862], [3.83, 5.03, 12.133], [3.962, 6.274, 6.148], [1.108, 8.76, 8.258], [2.374, 8.086, 10.414], [6.443, 4.4, 7.641], [5.823, 9.786, 6.692], [7.312, 9.922, 6.103], [7.407, 10.447, 10.655], [1.628, 7.661, 5.922], [5.442, 5.266, 12.222], [6.412, 2.691, 11.86], [0.986, 2.712, 8.749], [5.941, 8.342, 9.249], [6.418, 5.698, 6.649], [5.719, 9.681, 8.32], [2.681, 0.064, 11.509], [0.878, 8.918, 12.455], [4.353, 1.982, 8.328], [0.433, 1.247, 6.266], [5.031, 0.62, 6.218], [8.786, 10.09, 6.655], [10.16, 9.927, 12.032], [5.202, 8.334, 10.662], [3.595, 8.454, 12.696], [1.553, 7.498, 9.159], [9.752, 8.802, 6.392], [9.444, 0.815, 5.804], [1.853, 4.984, 5.827], [2.625, 4.141, 11.536], [0.071, 5.198, 10.38], [5.145, 8.203, 12.278], [0.27, 0.933, 12.029], [2.322, 2.679, 12.205], [7.276, 10.394, 12.283], [5.2, 2.544, 10.761], [0.121, 3.906, 9.396], [8.699, 10.322, 8.271], [7.568, 8.207, 9.409], [6.353, 5.374, 10.841], [6.043, 3.906, 12.894], [0.304, 6.624, 9.666], [1.541, 1.708, 9.873], [2.088, 3.343, 7.761], [1.238, 4.99, 11.501], [8.401, 9.596, 9.676], [4.45, 3.159, 9.447], [7.695, 3.116, 10.96], [6.741, 1.36, 12.706], [5.295, 6.881, 6.792], [7.044, 4.836, 16.292], [7.876, 0.526, 26.552], [7.548, 9.276, 24.738], [5.126, 5.755, 22.459], [9.96, 9.317, 22.438], [5.27, 5.886, 17.729], [10.317, 0.531, 26.501], [5.019, 9.282, 24.542], [3.767, 7.318, 22.4], [2.114, 3.983, 21.195], [1.186, 4.026, 25.027], [2.625, 4.024, 26.554], [5.066, 7.53, 26.5], [9.022, 5.776, 26.127], [8.975, 4.1, 22.624], [7.876, 4.026, 26.556], [2.299, 2.276, 24.739], [9.695, 2.264, 22.521], [7.528, 7.51, 21.219], [3.167, 9.293, 16.109], [9.709, 9.385, 18.953], [0.811, 9.135, 20.713], [2.626, 0.525, 26.553], [10.5, 0.676, 19.66], [1.015, 7.65, 15.583], [0.901, 0.517, 22.72], [7.548, 2.277, 24.74], [3.77, 5.775, 26.128], [3.771, 9.274, 26.127], [6.436, 4.027, 25.028], [3.13, 2.011, 21.624], [10.11, 5.709, 22.453], [2.187, 7.658, 21.17], [2.298, 9.276, 24.739], [8.841, 0.499, 22.681], [7.137, 2.649, 18.034], [6.285, 7.563, 22.909], [1.035, 4.032, 22.919], [3.235, 9.655, 21.429], [6.138, 4.004, 22.941], [5.909, 8.749, 20.636], [5.966, 6.13, 20.674], [5.021, 2.385, 22.333], [1.185, 0.526, 25.028], [9.022, 2.276, 26.129], [10.317, 4.031, 26.497], [10.271, 2.283, 24.543], [8.929, 7.408, 22.685], [7.877, 7.526, 26.553], [1.186, 7.526, 25.025], [9.021, 9.276, 26.128], [2.626, 7.524, 26.551], [10.27, 9.285, 24.541], [10.269, 5.785, 24.542], [4.935, 9.176, 22.361], [1.222, 5.812, 21.04], [0.956, 7.628, 22.904], [5.234, 7.313, 19.14], [2.298, 5.774, 24.739], [1.886, 0.533, 20.909], [6.435, 7.526, 25.027], [5.687, 0.515, 22.815], [6.435, 0.525, 25.027], [10.367, 2.887, 18.382], [7.548, 5.775, 24.741], [10.317, 7.531, 26.498], [3.894, 4.357, 21.856], [3.771, 2.275, 26.129], [5.021, 2.282, 24.545], [5.066, 4.03, 26.5], [5.067, 0.527, 26.499], [5.019, 5.784, 24.543], [7.164, 8.394, 16.41], [2.381, 4.01, 19.135], [8.778, 2.361, 20.422], [2.564, 1.189, 18.987], [0.851, 10.315, 14.975], [0.615, 2.536, 20.851], [8.825, 5.233, 18.01], [8.936, 5.898, 20.505], [6.749, 1.438, 19.109], [6.038, 2.145, 20.622], [8.539, 9.116, 17.252], [5.449, 0.61, 18.459], [1.477, 9.191, 16.07], [8.022, 0.236, 19.019], [8.532, 5.366, 16.371], [4.645, 4.892, 15.432], [0.812, 9.527, 17.724], [10.097, 7.309, 18.767], [1.981, 2.623, 16.559], [8.774, 9.001, 20.751], [6.962, 9.499, 15.21], [5.911, 8.67, 17.613], [7.618, 7.224, 19.002], [6.04, 7.008, 15.672], [10.069, 2.193, 19.629], [8.483, 6.907, 16.16], [2.767, 2.669, 18.022], [9.5, 4.615, 15.612], [3.37, 7.392, 19.572], [8.926, 6.388, 19.032], [5.616, 5.602, 16.241], [4.385, 2.854, 17.662]]}, "structure_after_r2SCAN": {"cell_angstrom": [10.5, 10.5, 32.0], "elements": "O Si O Si O O O Si Si Si Si O O O O O O O Si O O O O O O O O Si Si O O O Si Si Si Si O O O O O Si O Si Si O O Si O O O Si Si Si O O Si O O O O O O O O O O Si Si O O Si O O O Hf Hf O O O O Hf Hf O O Hf O O O Hf Hf O Hf O O O O O O Hf Hf Hf O Hf Hf O O O O O O O O O Hf Hf Hf O O O O Hf Hf O O O Hf O O Hf O Hf Hf O Hf O O O O Hf O O O O Tc O O O O O O O Tc O O O Tc O P O O O O O O O O O P O Tc O O P P O", "tags": "00011100100010000111001100100010110000110000111000011111110011111011111012211122112222122111112111222211121111111112222122222211112121212212222211111111111111111111111111111111", "positions_angstrom": [[5.39, 8.342, 6.078], [2.246, 3.444, 6.162], [2.34, 6.485, 8.146], [2.393, 8.996, 11.785], [9.047, 5.308, 10.891], [6.23, 9.323, 12.859], [1.194, 2.421, 5.444], [0.856, 8.887, 6.66], [7.714, 4.61, 10.306], [4.861, 2.137, 6.776], [2.404, 6.354, 6.517], [0.125, 1.775, 7.769], [9.778, 9.4, 10.52], [1.341, 10.381, 6.223], [5.27, 7.155, 8.394], [6.27, 3.005, 6.788], [5.158, 4.375, 8.637], [3.101, 3.842, 10.012], [1.742, 1.379, 11.43], [5.627, 6.76, 12.857], [3.773, 2.955, 5.869], [7.704, 4.504, 8.672], [8.789, 9.999, 12.872], [3.836, 5.039, 12.143], [3.962, 6.274, 6.148], [1.108, 8.76, 8.258], [2.363, 8.082, 10.433], [6.443, 4.4, 7.641], [5.823, 9.786, 6.692], [7.312, 9.922, 6.103], [7.426, 10.441, 10.668], [1.628, 7.661, 5.922], [5.451, 5.284, 12.214], [6.408, 2.696, 11.858], [0.986, 2.712, 8.749], [5.941, 8.342, 9.249], [6.418, 5.698, 6.649], [5.719, 9.681, 8.32], [2.702, 0.073, 11.5], [0.907, 8.959, 12.502], [4.353, 1.982, 8.328], [0.433, 1.247, 6.266], [5.031, 0.62, 6.218], [8.786, 10.09, 6.655], [10.181, 9.931, 12.017], [5.238, 8.353, 10.684], [3.624, 8.48, 12.71], [1.553, 7.498, 9.159], [9.752, 8.802, 6.392], [9.444, 0.815, 5.804], [1.853, 4.984, 5.827], [2.634, 4.148, 11.532], [0.075, 5.196, 10.376], [5.18, 8.219, 12.302], [0.286, 0.941, 12.008], [2.345, 2.682, 12.205], [7.3, 10.4, 12.295], [5.193, 2.552, 10.768], [0.121, 3.906, 9.396], [8.699, 10.322, 8.271], [7.571, 8.205, 9.406], [6.366, 5.381, 10.842], [6.038, 3.916, 12.897], [0.303, 6.621, 9.663], [1.567, 1.718, 9.867], [2.088, 3.343, 7.761], [1.238, 4.985, 11.5], [8.408, 9.588, 9.673], [4.45, 3.16, 9.442], [7.692, 3.121, 10.962], [6.752, 1.369, 12.706], [5.295, 6.881, 6.792], [7.355, 6.286, 16.469], [8.108, 2.028, 26.801], [7.78, 10.778, 24.988], [5.353, 7.28, 22.672], [10.201, 10.818, 22.687], [5.701, 7.385, 18.011], [10.548, 2.033, 26.75], [5.251, 10.784, 24.792], [3.992, 8.847, 22.749], [2.346, 5.477, 21.434], [1.417, 5.528, 25.276], [2.857, 5.527, 26.803], [5.298, 9.032, 26.75], [9.253, 7.278, 26.376], [9.218, 5.573, 22.882], [8.108, 5.528, 26.805], [2.53, 3.778, 24.989], [9.975, 3.753, 22.76], [7.749, 9.038, 21.434], [3.939, 9.401, 17.607], [9.997, 10.812, 19.207], [1.046, 10.632, 21.006], [2.858, 2.027, 26.803], [10.767, 2.14, 19.805], [1.542, 8.194, 16.791], [1.15, 2.036, 22.952], [7.78, 3.779, 24.989], [4.002, 7.277, 26.378], [4.003, 10.776, 26.376], [6.667, 5.529, 25.278], [3.371, 3.514, 21.875], [10.318, 7.196, 22.706], [2.421, 9.152, 21.493], [2.53, 10.778, 24.988], [9.1, 1.995, 22.937], [7.347, 4.116, 18.297], [6.539, 9.077, 23.14], [1.26, 5.482, 23.159], [3.479, 11.151, 21.661], [6.354, 5.53, 23.185], [6.128, 10.287, 20.846], [6.163, 7.713, 20.876], [5.255, 3.898, 22.587], [1.416, 2.028, 25.277], [9.254, 3.778, 26.378], [10.548, 5.533, 26.747], [10.502, 3.785, 24.792], [9.151, 8.901, 22.912], [8.108, 9.028, 26.802], [1.417, 9.028, 25.275], [9.253, 10.778, 26.377], [2.857, 9.026, 26.801], [10.501, 10.787, 24.791], [10.501, 7.287, 24.791], [5.175, 10.683, 22.596], [1.435, 7.301, 21.341], [1.171, 9.128, 23.183], [5.401, 8.901, 19.296], [2.53, 7.276, 24.988], [2.139, 2.024, 21.131], [6.667, 9.028, 25.277], [5.906, 2.021, 23.075], [6.666, 2.027, 25.276], [10.624, 4.39, 18.62], [7.78, 7.277, 24.99], [10.548, 9.033, 26.747], [4.128, 5.875, 22.072], [4.003, 3.777, 26.378], [5.252, 3.784, 24.794], [5.298, 5.532, 26.749], [5.298, 2.03, 26.749], [5.251, 7.287, 24.793], [7.586, 9.831, 16.593], [2.621, 5.532, 19.378], [9.033, 3.797, 20.636], [2.821, 2.723, 19.208], [2.308, 10.473, 15.581], [0.865, 3.992, 21.067], [9.03, 6.699, 18.286], [9.113, 7.35, 20.764], [6.976, 2.898, 19.366], [6.328, 3.609, 20.906], [8.995, 10.588, 17.39], [5.616, 2.129, 18.774], [2.314, 9.65, 17.044], [8.219, 1.669, 19.222], [8.845, 6.784, 16.628], [4.895, 6.402, 15.775], [1.372, 10.638, 18.222], [10.378, 8.724, 19.09], [2.199, 4.18, 16.792], [9.029, 10.512, 20.974], [7.415, 10.819, 15.283], [6.372, 10.223, 17.774], [7.912, 8.776, 19.226], [6.4, 8.471, 15.898], [10.32, 3.655, 19.84], [8.858, 8.32, 16.368], [3.007, 4.206, 18.241], [9.83, 5.987, 15.945], [3.608, 8.723, 19.981], [9.159, 7.854, 19.299], [5.942, 7.086, 16.51], [4.628, 4.364, 17.881]]}, "run_times": ["melt and quench of 2 cells with the learned potential PET-MAD, 64 runs (176 atoms): 3,109 to 8,227 s each on 4 vCPUs (AMD EPYC, Intel Xeon).", "r²SCAN relaxation, 126 runs (176 atoms): 161 to 2,006 s each on 16 vCPUs (AMD EPYC, Intel Xeon).", "HSE06 single point, 3 runs (176 atoms): 823 to 1,023 s each on 16 vCPUs (AMD EPYC)."]}